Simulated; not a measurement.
{"title": "CH₃Cl breaking its C–Cl bond, on bare monoclinic ZrO₂(001)", "sort": "an etchant's dissociation", "process": "chemical etching, by neutral molecules or atoms in a vacuum, with no ions, light or solvent", "equation": "the surface + CH₃Cl(g) → CH₃ (on 1 O) + Cl (on 1 Zr), with the surface's Zr87–O92 formed, and Zr85–O92 parted", "notation": "A star marks an atom that is bound to the rest of the solid, a dot a dangling bond, and (g) one molecule or atom in the gas.", "surface": "bare monoclinic ZrO₂(001).", "molecules": ["CH₃Cl, chloromethane"], "series": [{"series": "A molecule breaks one of its bonds on a bare surface (the surface: bare monoclinic ZrO₂(001))", "what_changes": "the etchant", "here": "CH₃Cl"}, {"series": "A molecule breaks one of its bonds on a bare surface (the etchant: CH₃Cl)", "what_changes": "the surface and its site", "here": "bare monoclinic ZrO₂(001)"}], "method": {"slab": "The slab was cut from the bulk crystal, with 4 trilayers, of which the lowest is held. Its back is bare and relaxed. For this record DFT relaxed all but the 24 held atoms of the slab's 96 (Zr₃₂O₆₄), in a periodic cell of 10.26 by 10.46 Å at 90° (1.07 nm²) that is 25 Å high.", "dft": "Plane-wave PAW DFT, with a cutoff of 540 eV (around which the plane waves fade out), the Γ point alone, Gaussian smearing of 0.01 eV and a dipole correction. Each gas is one molecule in a box, at the same cutoff. Structures were converged on r²SCAN+rVV10's own forces, to 0.03 eV/Å unless a doubt says otherwise, by our optimiser, in which a learned potential only chooses the next point. Each energy is then a single point with a search for lower electronic states, magnetic ones included. The values in HSE06-D3(BJ), rev-vdW-DF2, RPBE and ωB97M-V are such single points on r²SCAN+rVV10's structures, and not those methods' own minima or saddles. RPBE has no dispersion term, so can put a state that dispersion binds, as it does a large adsorbed molecule, far too high.", "search": "Paths were searched with the potential PET-MAD (PET-MAD-S 1.6, learned from r²SCAN without spin), with D3(BJ) added. From 8 choices of reacting atoms it relaxed 140 poses with the bonds half made, tried to climb from 20 of them to saddles, and drove the bonds from 10 other starts, and found 21 paths, repeats included. 3 of the lowest paths were then tried in DFT. Each saddle has a negative curvature in DFT, and was followed down on both sides. A lower path, or another reaction altogether, may exist. Any barrier between the gas and the path's start wasn't searched for in DFT. Beside those counts, a second search from 40 new starts, with another learned potential, offered DFT no further path. The lowest product was sought from poses of the whole gas, and then by 656 relaxations in another learned potential, with the fragments set down at random sites or as in like cases' products. DFT relaxed 6 of the forms that those searches gave. The times that are listed leave out those searches' runs on the potentials. ", "zero_point_terms": "They are harmonic, from the vibrations of 12 atoms at and around the reacting bonds, with all the others held.", "warnings": "The optimiser's points go through the program's interface for dynamics, which can warn of a trajectory's energy whenever the search jumps to an unrelated structure. A real change of electronic state at a given structure shows against its single point, and is then listed as a doubt."}, "known_errors": ["This sort of step hasn't been checked against measurements. Where 17 saddles from the same search were set against experiments, mostly for small molecules on silicon and metals, r²SCAN+rVV10's energy from the gas was off by 0.38 eV on average (70% of their mean size), and too low in 16.", "In a random 44 steps with a whole barrier, a harder search from another seed moved that by a mean 0.04 eV (3%), and lowered no highest saddle by over 0.05 eV, but in two it found only a barrier 0.3 or 0.5 eV (5 or 48%) higher. Of eight with a partial or stray path, it lowered one by 1.05 eV (75% of those barriers' mean). Of 11 with no barrier, it gave a saddle in one. ", "Energies are electronic ones, extrapolated to no smearing, with no zero-point, thermal or entropy terms and no spin–orbit coupling. They hold for this slab and coverage, and the slab's size wasn't varied for this case.", "The usual search tries only some starts, at nearby pairs of sites, so for a dissociation it can miss a much easier route, such as an attack from another side or by a farther atom."], "reacting_bonds": {"mechanism_searched": "One C–Cl bond parts. The halves were drawn towards open atoms of the surface, but are free to end anywhere, or to part further.", "site_and_mechanism": "with Cl drawn to Zr and C to O", "bonds_to_break": ["Cl101–C97"], "pairs_that_the_search_drew_together": ["Zr85–Cl101", "O92–C97"]}, "outcome": "One saddle was found on the path. The lowest product found with no other bond of the gas parted is another form of CH₃ (on 1 O) + Cl (on 1 Zr). By intermediate 1, before the gas splits, the slab's own bonds have changed (Zr87–O92 formed, and Zr85–O92 parted). That is one of the two moves that lead to a lower form of the slab, though in r²SCAN+rVV10 it costs 0.1 to 0.2 eV by itself. At the saddle O92–C97 is 2.08 Å and the angle O92–C97–Cl101 is 175°, so O92 attacks from behind the bond. ", "values": [{"quantity": "barrier", "definition": "The energy of the saddle less that of intermediate 1. In intermediate 1 the slab's own bonds have already changed (Zr87–O92 formed, and Zr85–O92 parted), so this value leaves out the way there. The lowest state found without it lies at -0.87 eV in r²SCAN+rVV10, against -1.04 eV.", "eV": {"r²SCAN+rVV10": 0.69, "HSE06-D3(BJ)": 0.84, "rev-vdW-DF2": 0.73, "RPBE": 1.07, "ωB97M-V": 0.88}, "agreement": "The slab's 4 methods with dispersion span 0.19 eV, or 28% of r²SCAN+rVV10's value.", "zero_point_term_to_add_eV": {"r²SCAN+rVV10": -0.03}}, {"quantity": "saddle's energy from the gas", "definition": "The energy of the saddle less that of the reactants apart. It's negative where the saddle lies below the gas's level.", "eV": {"r²SCAN+rVV10": -0.35, "HSE06-D3(BJ)": -0.35, "rev-vdW-DF2": -0.14, "RPBE": 0.85, "ωB97M-V": -0.18}, "agreement": "The slab's 4 methods with dispersion agree on the sign, and span 0.21 eV, or 60% of r²SCAN+rVV10's value. RPBE, without dispersion, has the opposite sign to r²SCAN+rVV10.", "zero_point_term_to_add_eV": {"r²SCAN+rVV10": 0.04}}, {"quantity": "reverse barrier", "definition": "The energy of the saddle less that of the path's end.", "eV": {"r²SCAN+rVV10": 2.3, "HSE06-D3(BJ)": 2.46, "rev-vdW-DF2": 2.18, "RPBE": 2.28, "ωB97M-V": 2.59}, "agreement": "The slab's 4 methods with dispersion span 0.41 eV, or 18% of r²SCAN+rVV10's value.", "zero_point_term_to_add_eV": {"r²SCAN+rVV10": -0.05}}, {"quantity": "adsorption energy", "definition": "The energy of intermediate 1 less that of the reactants apart. It's negative where the gas binds, before it reacts. Only places near the reacting sites were searched. In intermediate 1 the slab's own bonds have already changed (Zr87–O92 formed, and Zr85–O92 parted), so this value includes that change. The lowest state found without it lies at -0.87 eV in r²SCAN+rVV10, against -1.04 eV.", "eV": {"r²SCAN+rVV10": -1.04, "HSE06-D3(BJ)": -1.19, "rev-vdW-DF2": -0.87, "RPBE": -0.22, "ωB97M-V": -1.05}, "agreement": "The slab's 4 methods with dispersion agree on the sign, and span 0.32 eV, or 31% of r²SCAN+rVV10's value. RPBE, without dispersion, has the same sign as r²SCAN+rVV10.", "zero_point_term_to_add_eV": {"r²SCAN+rVV10": 0.06}}, {"quantity": "reaction energy", "definition": "The energy of the path's end less that of the reactants apart. It's negative where the step releases energy. The product is the minimum in which this path ends, and may not be the lowest.", "eV": {"r²SCAN+rVV10": -2.65, "HSE06-D3(BJ)": -2.81, "rev-vdW-DF2": -2.32, "RPBE": -1.42, "ωB97M-V": -2.77}, "agreement": "The slab's 4 methods with dispersion agree on the sign, and span 0.49 eV, or 18% of r²SCAN+rVV10's value. RPBE, without dispersion, has the same sign as r²SCAN+rVV10.", "zero_point_term_to_add_eV": {"r²SCAN+rVV10": 0.09}}, {"quantity": "reaction energy to the lowest product found", "definition": "The energy of the same bond's splitting, to the lowest product of a separate search over sites and conformers, which a learned potential proposed and DFT relaxed. No path to that product is given. This case's series take this value. In it C97 is bonded to H100, H98, H99 and O95; Cl101 is bonded to Zr85. The lowest product also has Zr87–O92 formed, and Zr85–O92 parted, which its energy includes.", "eV": {"r²SCAN+rVV10": -2.72, "HSE06-D3(BJ)": -2.95, "rev-vdW-DF2": -2.39, "RPBE": -1.55, "ωB97M-V": -2.85}, "agreement": "The slab's 4 methods with dispersion agree on the sign, and span 0.56 eV, or 21% of r²SCAN+rVV10's value. RPBE, without dispersion, has the same sign as r²SCAN+rVV10."}], "rate_constants": {"about": "log₁₀ of rates in s⁻¹ over one saddle at one site, by harmonic transition-state theory. Each takes its method's energies, and r²SCAN+rVV10's quantum vibrations of the atoms that the zero-point terms cover, with those under 50 cm⁻¹ raised to that. The spread is that of the methods with dispersion. It isn't the whole error, since tunnelling, other paths, anharmonic motion and the other atoms' entropy are left out. None is given where a barrier is too low for the theory, or from a molecule that the method binds by under 3kT. They haven't been checked against measurements, and aren't rates of growth or etching.", "tables": [{"of": "From the gas over the saddle. It's for a free site and an ideal gas at 1 Torr, and holds while adsorbed molecules mostly desorb again. None is given where they would mostly fill the site.", "rates": [{"celsius": 250, "log10_per_second": {"r²SCAN+rVV10": 4.3, "HSE06-D3(BJ)": 4.2, "rev-vdW-DF2": 2.2, "RPBE": -7.3, "ωB97M-V": 2.6}, "spread_in_decades": 2.1}, {"celsius": 600, "log10_per_second": {"r²SCAN+rVV10": 3.4, "HSE06-D3(BJ)": 3.3, "rev-vdW-DF2": 2.1, "RPBE": -3.6, "ωB97M-V": 2.4}, "spread_in_decades": 1.3}]}, {"of": "From intermediate 1 over the saddle. The molecule can desorb instead, so this doesn't rank gases by how readily they react.", "rates": [{"celsius": 25, "log10_per_second": {"r²SCAN+rVV10": 0.9, "HSE06-D3(BJ)": -1.7, "rev-vdW-DF2": 0.3, "RPBE": -5.6, "ωB97M-V": -2.3}, "spread_in_decades": 3.2}, {"celsius": 250, "log10_per_second": {"r²SCAN+rVV10": 5.8, "HSE06-D3(BJ)": 4.3, "rev-vdW-DF2": 5.4, "RPBE": 2.1, "ωB97M-V": 4.0}, "spread_in_decades": 1.8}, {"celsius": 600, "log10_per_second": {"r²SCAN+rVV10": 8.4, "HSE06-D3(BJ)": 7.5, "rev-vdW-DF2": 8.2, "RPBE": null, "ωB97M-V": 7.3}, "spread_in_decades": 1.1}]}, {"of": "Backwards from the path's end over the saddle.", "rates": [{"celsius": 25, "log10_per_second": {"r²SCAN+rVV10": -25.8, "HSE06-D3(BJ)": -28.5, "rev-vdW-DF2": -23.8, "RPBE": -25.4, "ωB97M-V": -30.8}, "spread_in_decades": 7.0}, {"celsius": 250, "log10_per_second": {"r²SCAN+rVV10": -9.4, "HSE06-D3(BJ)": -10.9, "rev-vdW-DF2": -8.2, "RPBE": -9.2, "ωB97M-V": -12.2}, "spread_in_decades": 4.0}, {"celsius": 600, "log10_per_second": {"r²SCAN+rVV10": -0.6, "HSE06-D3(BJ)": -1.5, "rev-vdW-DF2": 0.1, "RPBE": -0.5, "ωB97M-V": -2.3}, "spread_in_decades": 2.4}]}]}, "notes": ["Where two minima follow each other on the path, the saddle between them wasn't located. They can differ in conformation or in bonding.", "No saddle was located between the path's start and intermediate 1. But a chain of 19 DFT points joins them, in steps of at most 0.45 Å for an atom and 0.15 Å for a bond, and in r²SCAN+rVV10 its top lies at -0.44 eV, against -0.35 eV for the saddle."], "states": {"about": "All of these are r²SCAN+rVV10's, unless a key names another method. An atom's number is its place in the cell, and a bonded neighbour is any atom within about 1.3 times the sum of the covalent radii, which at a saddle can be a mere contact. Energies count from the surface before the step, with any arriving gas far away. An imaginary wavenumber is from DFT's curvature along a direction that the optimiser's model gave, so its size is a lower limit. Stiff vibrations are the harmonic ones above 1300 cm⁻¹, of the atoms around the reacting bonds alone. A slab's gap and edges are those of the whole thin slab at its k-points, surface states and underside included, so they aren't the material's own. Where a molecule has no bound empty level, its LUMO is a state of its box. The dipole is the whole cell's, and is positive where its positive end is on top.", "in_order": [{"state": "the surface before the step", "is": "a minimum", "bonded_neighbours_Å": {"Zr85": "O77 1.97, O93 1.99, O74 2.07, O92 2.10, O69 2.29", "O92": "Zr84 1.99, Zr85 2.10"}, "bader_charges_e": {"Zr85": 2.61, "O92": -1.3}, "gap_eV": {"r²SCAN+rVV10": 3.98, "HSE06-D3(BJ)": 5.06}, "band_edges_from_the_vacuum_eV": {"r²SCAN+rVV10": {"highest_filled": -7.34, "lowest_empty": -3.35}, "HSE06-D3(BJ)": {"highest_filled": -8.04, "lowest_empty": -2.98}}, "dipole_e_Å": 0.0}, {"state": "the arriving gas", "is": "a molecule of CH₃Cl", "lengths_Å": {"Cl101–C97": 1.78}, "stiff_vibrations_per_cm": [1375, 1478, 1479, 3071, 3168, 3169], "bonded_neighbours_Å": {"C97": "H100 1.09, H99 1.09, H98 1.09, Cl101 1.78", "Cl101": "C97 1.78"}, "bader_charges_e": {"C97": 0.17, "Cl101": -0.3}, "homo_lumo_gap_eV": {"r²SCAN+rVV10": 7.02, "HSE06-D3(BJ)": 7.53}}, {"state": "the path's start", "is": "a minimum", "energy_eV": -0.87, "lengths_Å": {"Cl101–C97": 1.8, "Zr85–Cl101": 2.83, "O92–C97": 3.12}}, {"state": "intermediate 1", "is": "a minimum", "energy_eV": -1.04, "lengths_Å": {"Cl101–C97": 1.81, "Zr85–Cl101": 2.71, "O92–C97": 3.24}, "stiff_vibrations_per_cm": [1361, 1463, 1486, 3045, 3161, 3187], "bonded_neighbours_Å": {"Zr85": "O93 1.91, O77 1.95, O74 2.04, O69 2.10, Cl101 2.71", "O92": "Zr84 1.95, Zr87 2.05", "C97": "H99 1.08, H100 1.09, H98 1.09, Cl101 1.81", "Cl101": "C97 1.81, Zr85 2.71"}, "bader_charges_e": {"Zr85": 2.55, "O92": -1.26, "C97": 0.09, "Cl101": -0.34, "sum over the atoms from the gas": 0.04}, "gap_eV": {"r²SCAN+rVV10": 3.95, "HSE06-D3(BJ)": 5.02}, "dipole_e_Å": 0.27, "other_bonds_since_the_reactants": "Zr87–O92 formed, and Zr85–O92 parted"}, {"state": "the saddle", "is": "a saddle", "energy_eV": -0.35, "lengths_Å": {"Cl101–C97": 2.16, "Zr85–Cl101": 2.59, "O92–C97": 2.08}, "imaginary_wavenumber_per_cm": 464, "stiff_vibrations_per_cm": [1390, 1424, 3072, 3253, 3307], "bonded_neighbours_Å": {"Zr85": "O93 1.91, O77 1.96, O74 2.08, O69 2.11, Cl101 2.59", "O92": "Zr84 1.99, Zr87 2.08", "C97": "H99 1.08, H98 1.08, H100 1.08, Cl101 2.16", "Cl101": "C97 2.16, Zr85 2.59"}, "bader_charges_e": {"Zr85": 2.55, "O92": -1.19, "C97": 0.09, "Cl101": -0.48, "sum over the atoms from the gas": -0.07}, "gap_eV": {"r²SCAN+rVV10": 3.93, "HSE06-D3(BJ)": 5.0}, "dipole_e_Å": -0.01, "other_bonds_since_the_reactants": "Zr87–O92 formed, and Zr85–O92 parted"}, {"state": "the path's end", "is": "a minimum", "energy_eV": -2.65, "lengths_Å": {"Cl101–C97": 3.25, "Zr85–Cl101": 2.44, "O92–C97": 1.43}, "stiff_vibrations_per_cm": [1468, 1481, 1497, 3020, 3093, 3110], "bonded_neighbours_Å": {"Zr85": "O93 1.92, O77 1.97, O74 2.09, O69 2.19, Cl101 2.44", "O92": "C97 1.43, Zr84 2.10, Zr87 2.18", "C97": "H100 1.09, H98 1.09, H99 1.09, O92 1.43", "Cl101": "Zr85 2.44"}, "bader_charges_e": {"Zr85": 2.56, "O92": -1.26, "C97": 0.52, "Cl101": -0.71, "sum over the atoms from the gas": -0.11}, "gap_eV": {"r²SCAN+rVV10": 3.94, "HSE06-D3(BJ)": 5.01}, "dipole_e_Å": -0.02, "other_bonds_since_the_reactants": "Zr87–O92 formed, and Zr85–O92 parted"}]}, "structures": {"about": "Positions in Å of the reacting groups and the atoms that hold them, with the vacuum along +z. The minima and saddles are r²SCAN+rVV10's. The slab is periodic in its plane, so two bonded atoms may be printed a cell apart.", "the path's start": "O69 2.93 1.23 13.38; O74 3.21 -1.30 14.02; O77 5.31 1.51 14.33; Zr84 6.79 -2.43 14.86; Zr85 4.04 0.23 15.14; Zr87 -1.10 0.25 15.08; O92 5.66 -1.04 15.71; O93 2.80 1.59 15.97; C97 4.15 -2.15 18.21; H98 5.11 -1.96 17.74; H99 4.15 -1.93 19.27; H100 3.76 -3.14 17.98; Cl101 2.99 -0.98 17.47", "the saddle": "O69 2.75 1.35 13.42; O74 3.22 -1.19 14.07; O77 5.16 1.52 14.46; Zr84 7.22 -2.67 14.75; Zr85 3.62 0.54 15.16; Zr87 -1.29 0.13 15.17; O92 7.57 -1.17 16.01; O93 2.57 1.85 16.08; C97 5.64 -1.00 16.78; H98 5.95 0.04 16.84; H99 5.92 -1.66 17.58; H100 5.30 -1.44 15.85; Cl101 3.58 -0.77 17.40", "the path's end": "O69 2.81 1.35 13.38; O74 3.19 -1.20 13.95; O77 5.22 1.51 14.39; Zr84 7.16 -2.69 14.82; Zr85 3.76 0.43 15.12; Zr87 -1.18 0.16 15.10; O92 7.82 -1.25 16.20; O93 2.63 1.68 16.05; C97 7.83 -1.30 17.63; H98 7.46 -0.35 18.02; H99 8.85 -1.48 17.96; H100 7.19 -2.11 17.98; Cl101 4.71 -1.13 16.74"}, "run_times": ["search for the step's paths with the learned potential PET-MAD and D3(BJ) (101 atoms): 1,187 s on 16 vCPUs (Intel Xeon).", "starts for a second search with the learned potential PET-MAD and D3(BJ) (101 atoms): 219 s on 8 vCPUs (Intel Xeon).", "searches for saddles and their ends with a learned potential, and not DFT (101 atoms): 45 s on one shared H100.", "r²SCAN+rVV10 relaxation, with the learned potential PET-MAD choosing the steps, 11 runs (96 to 101 atoms): 42 to 97 s each on 16 vCPUs (AMD EPYC 9755, Intel Xeon, Intel Xeon 6975P-C).", "r²SCAN+rVV10 single point, with a search for lower electronic states, 18 runs (96 to 101 atoms): 62 to 164 s each on 16 vCPUs (AMD EPYC, AMD EPYC 9755, Intel Xeon).", "r²SCAN+rVV10 relaxation of a molecule in the DFT code, with the learned potential PET-MAD choosing the steps (5 atoms): 13 s on 8 vCPUs (AMD EPYC).", "r²SCAN+rVV10 single point of a molecule in the DFT code, with a search for lower electronic states (5 atoms): 18 s on 8 vCPUs (AMD EPYC).", "r²SCAN+rVV10 search for saddles and their ends in the DFT code, with the learned potential PET-MAD choosing the steps (101 atoms): 540 s on 16 vCPUs (Intel Xeon).", "rev-vdW-DF2 single point, with a search for lower electronic states, 2 runs (96 to 101 atoms): 36 to 63 s each on 16 vCPUs (AMD EPYC 9755, Intel Xeon).", "RPBE single point, with a search for lower electronic states, 2 runs (96 to 101 atoms): 21 to 37 s each on 16 vCPUs (AMD EPYC, AMD EPYC 9755).", "HSE06-D3(BJ) single point, with a search for lower electronic states, 2 runs (96 to 101 atoms): 14 to 17 s each on one H100.", "ωB97M-V single point, with a search for lower electronic states, 2 runs (96 to 101 atoms): 35 to 36 s each on one H100.", "rev-vdW-DF2 single point of a molecule in the DFT code, with a search for lower electronic states (5 atoms): 14 s on 8 vCPUs (AMD EPYC).", "RPBE single point of a molecule in the DFT code, with a search for lower electronic states (5 atoms): 7 s on 8 vCPUs (AMD EPYC).", "HSE06-D3(BJ) single point of a molecule in the DFT code, with a search for lower electronic states (5 atoms): 18 s on 8 vCPUs (AMD EPYC).", "ωB97M-V single point of a molecule in the DFT code, with a search for lower electronic states (5 atoms): 40 s on 8 vCPUs (AMD EPYC).", "rev-vdW-DF2 single points on 3 structures in the DFT code, with a search for lower electronic states, 2 runs (101 atoms): 186 to 210 s each on 16 vCPUs (AMD EPYC, AMD EPYC 9755).", "RPBE single points on 3 structures in the DFT code, with a search for lower electronic states, 2 runs (101 atoms): 94 to 125 s each on 16 vCPUs (AMD EPYC, AMD EPYC 9755).", "HSE06-D3(BJ) single points on 3 structures in the DFT code, with a search for lower electronic states, 2 runs (101 atoms): 43 to 44 s each on one H100.", "ωB97M-V single points on 3 structures in the DFT code, with a search for lower electronic states, 2 runs (101 atoms): 99 to 109 s each on one H100.", "r²SCAN+rVV10 force constants by finite differences in the DFT code, 8 runs (96 to 101 atoms): 218 to 1,040 s each on 16 vCPUs (AMD EPYC, AMD EPYC 9755, Intel Xeon).", "r²SCAN+rVV10 force constants by finite differences in the DFT code (5 atoms): 79 s on 8 vCPUs (AMD EPYC).", "r²SCAN+rVV10 search for a saddle and its ends in the DFT code, with the learned potential PET-MAD choosing the steps (101 atoms): 526 s on 16 vCPUs (AMD EPYC 9755).", "r²SCAN+rVV10 chain of points between two minima in the DFT code, with the learned potential PET-MAD choosing the steps (101 atoms): 672 s on 16 vCPUs (AMD EPYC 9755)."]}